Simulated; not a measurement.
{"formula": "Hf2TiC2", "space_group": "Pmmn", "property": "magnetic moments under pressure", "method": {"name": "r²SCAN, from cells of slightly less and more volume with the shape and atoms relaxed, at 0 K", "program": "dft", "known_error": "In our tests of r²SCAN on three strongly magnetic metals, the net moment's fall with pressure was within 12% of the measured one in two of them, but three times too small in YFe₂, and in 29 crystals whose d ln m/d ln V was 1 or more, another meta-GGA found no magnetic order in half, and typically differed by a factor of two in the rest."}, "notes": ["The values leave out spin–orbit coupling."], "caution": "Some of these results are doubtful; see the notes after them.", "structure": {"origin_choice": 2, "cell": {"a": 3.222, "b": 4.605, "c": 9.459}, "sites": [["Hf", "2a", 0.25, 0.25, 0.0855], ["Hf", "2a", 0.25, 0.25, 0.75], ["Ti", "2a", 0.25, 0.25, 0.4131], ["C", "2b", 0.25, 0.75, 0.0887], ["C", "2b", 0.25, 0.75, 0.7295]], "relaxed_in": "r²SCAN", "starting_structure": "a calculated one from the Alexandria database"}, "values": {"log_moment_slope_with_log_volume": 4.33, "hydrostatic_bulk_modulus_GPa": 170}, "ground_state": {"method": "r²SCAN", "program": "dft", "energy_above_hull_meV_per_atom": 93, "magnetic_order": "antiferromagnetic", "kind_of_order_is_decided_in_this_method": false}, "notes_on_the_results": {"notes": ["With 2% less and more volume (steps of 0.02 in ln V), and the shape and atoms relaxed, in the same magnetic order, the pressure changes by +3.56 and −3.26 GPa, which is a bulk modulus of 170 GPa. Each 1% of volume changes a by 0.31%, b by 0.26% and c by 0.43%.", "The integral of the spin density's size, which is 0.12 μB per atom, changes by −9.05% when squeezed and by +8.26% when stretched, so d ln m/d ln V is 4.33.", "Its elastic constants didn't settle whether the structure is mechanically stable, and these results are for it with its symmetry kept.", "The remaining notes are on the crystal's structure and ground state.", "The magnetic order is undecided, since the lowest states are too close to rank with confidence. DFT often gives a metal weak moments that the real one lacks, so this one's may not be real."]}, "run_times": {"this_property": ["r²SCAN relaxation in a fixed cell, 6 runs (20 atoms, 320 k-points, spin-polarised): from 41 s (2 steps) to 80 s (4 steps) on 16 vCPUs, summing to 5.5 min."]}}